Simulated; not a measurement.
{"formula": "InWO4", "space_group": "Cmmm", "property": "band gap and magnetic moments under pressure", "method": {"name": "r²SCAN+U (U = 3 eV on W), from cells of slightly less and more volume with the shape and atoms relaxed, at 0 K", "program": "dft", "known_error": "In our tests of r²SCAN on nine mostly stiff crystals without moments, the gap's dE/d ln V was on average 1.0 eV from the measured one and its dE/dP 7 meV per GPa, though a soft crystal's error per GPa can be many times that, and those tests say nothing of a magnet's slopes."}, "notes": ["The slopes leave out spin–orbit coupling, which can change them.", "The remaining notes are on the crystal's structure and ground state.", "The gap in r²SCAN+U may be too narrow, but a U on Mo or W can also open a gap in a crystal that is really a metal.", "The magnetic orders were compared without spin–orbit coupling, which is strong on W, and can change which is lowest.", "r²SCAN+U can choose the wrong magnetic order, or give one to a crystal that really has none.", "A U can give moments to a compound with one d electron that really has none, as it does the metal SrVO₃, and VO₂, whose ions really pair."], "caution": "Some of these results are doubtful; see the notes after them.", "structure": {"cell": {"a": 6.641, "b": 6.765, "c": 3.235}, "sites": [["In", "2a", 0, 0, 0], ["W", "2c", 0.5, 0, 0.5], ["O", "4h", 0.2141, 0, 0.5], ["O", "4i", 0, 0.318, 0]], "relaxed_in": "r²SCAN+U (U = 3 eV on W)", "starting_structure": "a calculated one, made by putting other elements into a structure from the Materials Project or the Crystallography Open Database and relaxing it with the learned potential PET-OMat"}, "values": {"gap_slope_with_pressure_meV_per_GPa": null, "gap_slope_with_log_volume_eV": null, "least_direct_gap_slope_with_log_volume_eV": -1.16, "log_moment_slope_with_log_volume": 0.17, "hydrostatic_bulk_modulus_GPa": 209}, "ground_state": {"method": "r²SCAN+U", "program": "dft", "energy_above_hull_meV_per_atom": 0, "band_gap_eV": 2.06, "band_gap_with_spin_orbit_eV": 2.05, "magnetic_order": "ferromagnetic", "kind_of_order_is_decided_in_this_method": false}, "notes_on_the_results": {"notes": ["With 2% less and more volume (steps of 0.02 in ln V), and the shape and atoms relaxed, in the same magnetic order, the pressure changes by +4.40 and −3.97 GPa, which is a bulk modulus of 209 GPa. Each 1% of volume changes a by 0.33%, b by 0.49% and c by 0.18%.", "The r²SCAN+U gap changes by +4 meV when squeezed and by −21 meV when stretched. Those make no single slope, as the bottom of the conduction bands moves to another k-point when squeezed. The squeezed side alone gives a dE/d ln V of −0.18 eV and the stretched side −1.04, and neither counts as a result.", "The least direct gap changes by +21 meV when squeezed and by −25 meV when stretched, so its dE/d ln V is −1.16 eV and its dE/dP is 5.6 meV per GPa.", "The integral of the spin density's size, which is 0.19 μB per atom, changes by −0.34% when squeezed and by +0.35% when stretched, so d ln m/d ln V is 0.17. The net moment doesn't change.", "The remaining notes are on the crystal's structure and ground state.", "One compound that might be among its lowest competing phases, W₈O₂₁ (from the Materials Project, space group Pbam, with 116 atoms in its primitive cell), went uncalculated, so the energy above the hull may be too low.", "The magnetic order is undecided, since the lowest states are too close to rank with confidence.", "The gap depends on the order: in r²SCAN+U and on the same k-points, another state, with opposed spins and no net moment, has a gap that is 0.12 eV wider.", "A U works against bonds between atoms of Mo or W, and favours moments in their place: in our tests with r²SCAN, it removed the pairs of MoO₂'s measured structure, and took the real La₂Mo₂O₇ from 9 to 67 meV per atom above the hull. Here such atoms have moments and lie near enough to bond, so those moments, the structure and any gap may be false, and the crystal may seem more stable than it is."]}, "run_times": {"this_property": ["r²SCAN+U relaxation in a fixed cell, 6 runs (6 atoms, 512 k-points, spin-polarised): from 7 s (1 step) to 14 s (4 steps) on 16 vCPUs (AMD EPYC), summing to 69 s.", "r²SCAN+U single point with band energies, 3 runs (6 atoms, 512 k-points, spin-polarised): from 12 s to 14 s (both of those: bands at 72 k-points) on 4 vCPUs (AMD EPYC), summing to 38 s.", "Together these used 21 vCPU-minutes."]}}